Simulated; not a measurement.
{"formula": "BaSrPt8B2", "space_group": "P6/mmm", "property": "relaxed structure and formation energy", "method": {"name": "r²SCAN", "program": "our DFT code", "known_error": "On alloys and other crystals with few anions or none in our tests, it missed measured formation enthalpies by 0.05 eV per atom and volumes by 1.5% on average. Its competing phases and elements may have used any of our builds. Put on one zero, their energies agreed within 0.13 meV per atom in nine of ten, but about one magnetic run in fifty ended in another state."}, "notes": ["A learned potential took the relaxation's first steps, and DFT finished it. No distortion of lower symmetry was looked for, except any that an order of spins or orbitals brings, so the crystal may be unstable against one.", "The values with spin–orbit coupling rest on a further run, with no atom moved. All the others leave it out. In our tests on six compounds, our DFT code and VASP differed by 0.01 eV per atom on average in the coupling's effect on the formation energy.", "The hull is built from a list of measured and predicted phases of these elements, in the same method. Most of those were relaxed by a learned potential and then loosely by DFT, which in a few left the potential's cell as it was.", "In our tests the cohesive energies of 22 transition metals missed by 0.4 eV per atom on average, and a compound carries its elements' errors in proportion.", "The states at the Fermi level are averaged over about 0.1 eV.", "A label such as Pt1 counts that element's sites, in the structure's order."], "values": {"formation_energy_eV_per_atom": -0.645, "energy_above_hull_meV_per_atom": 59, "cohesive_energy_eV_per_atom": 5.78, "band_gap_eV": 0.0, "states_at_fermi_level_per_eV_per_atom": 0.43, "unenhanced_sommerfeld_coefficient_mJ_per_K2_per_mol_of_atoms": 1.01, "density_g_per_cm3": 14.64, "volume_Å3_per_atom": 17.08, "magnetic_order": "none", "formation_energy_with_spin_orbit_eV_per_atom": -0.609, "band_gap_with_spin_orbit_eV": 0.0, "states_at_fermi_level_with_spin_orbit_per_eV_per_atom": 0.43, "dimensions_of_bonding": 3, "is_polar": false, "nearest_neighbours_Å": {"Pt–B": 2.21, "Pt–Pt": 2.78, "Ba–Pt": 3.18, "Sr–Pt": 3.24}, "neighbours": {"Ba": "12 Pt at 3.18 Å, 6 B at 3.24 Å and 2 Sr at 3.76 Å", "Sr": "18 Pt (6 at 3.24 and 12 at 3.60 Å) and 2 Ba at 3.76 Å", "Pt1": "9 Pt (6 at 2.78 and 3 at 3.24 Å) and 3 Sr at 3.24 Å", "Pt2": "2 B at 2.21 Å (94° apart), 7 Pt (2 at 2.78, 4 at 2.80 and 1 at 3.00 Å), 2 Ba at 3.18 Å and 2 Sr at 3.60 Å", "B": "6 Pt at 2.21 Å and 3 Ba at 3.24 Å [BPt₆Ba₃ tricapped trigonal prism]"}, "lowest_mixture_of_other_formulas": [{"formula": "BaPt4B", "space_group": "Pnma", "share_of_atoms": 0.5, "formation_energy_eV_per_atom": -0.655, "structure_is_by_analogy": true}, {"formula": "SrPt4B", "space_group": "Pnma", "share_of_atoms": 0.5, "formation_energy_eV_per_atom": -0.705, "structure_is_by_analogy": true}], "energy_above_that_mixture_meV_per_atom": 35}, "structure": {"cell": {"a": 5.608, "c": 7.527}, "sites": [["Ba", "1a", 0, 0, 0], ["Sr", "1b", 0, 0, 0.5], ["Pt", "2d", "1/3", "2/3", 0.5], ["Pt", "6i", 0.5, 0, 0.1994], ["B", "2c", "1/3", "2/3", 0]], "relaxed_in": "r²SCAN", "before_relaxation": {"source": "a calculated one from the Open Quantum Materials Database", "space_group": "P6/mmm", "cell": {"a": 5.651, "c": 7.585}, "sites": [["Ba", "1a", 0, 0, 0], ["Sr", "1b", 0, 0, 0.5], ["Pt", "2d", "1/3", "2/3", 0.5], ["Pt", "6i", 0.5, 0, 0.1987], ["B", "2c", "1/3", "2/3", 0]]}}, "notes_on_the_results": {"notes": ["The formation energy is relative to bcc Ba, fcc Sr (ferromagnetic in r²SCAN, unlike the real metal; the moments lower that metal by about 8 meV per Sr atom), fcc Pt and α-rhombohedral B.", "The crystal lies 59 meV per atom above another structure of this formula, one from OQMD in space group P6/mmm too but with its atoms arranged differently. That structure has a formation energy of −0.704 eV per atom and 17.0 Å³ per atom, and is listed with 12 atoms in its primitive cell. On its own mesh of k-points, that structure's gap is zero in r²SCAN.", "No lower state came from starting with parallel or opposed spins."]}, "run_times": {"relaxation_and_ground_state": ["The learned potential PET-MAD, first guess at the structure, which DFT may not use (12 atoms): 12 s on 4 vCPUs (AMD EPYC).", "Our DFT code, r²SCAN single point, 10 runs (12 atoms): from 12 s (48 k-points, spin-polarised) to 35 s (245 k-points, spin-polarised, light settings) on 4 vCPUs, summing to 3.7 min.", "Our DFT code, r²SCAN single point, 4 runs (24 atoms, spin-polarised, light settings): from 14 s (147 k-points) to 63 s (120 k-points) on 16 vCPUs (Intel Xeon), summing to 2.2 min.", "Our DFT code, r²SCAN relaxation, 2 runs (12 atoms): 6 s (245 k-points, 5 steps) and 14 s (567 k-points, 4 steps) on 16 vCPUs (Intel Xeon).", "Our DFT code, r²SCAN single point with band energies (12 atoms, 294 k-points, bands at 109 k-points): 14 s on 16 vCPUs (Intel Xeon).", "Our DFT code, r²SCAN single point with density of states (12 atoms, 100 k-points, 800-point k-mesh for the density of states): 22 s on 4 vCPUs (Intel Xeon).", "Our DFT code, r²SCAN+SOC single point with density of states (12 atoms, 100 k-points, 800-point k-mesh for the density of states): 33 s on 16 vCPUs (Intel Xeon).", "Together these used 70 vCPU-minutes."]}}